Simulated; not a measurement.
{"formula": "La6AgGa2", "space_group": "Immm", "property": "electric field gradients and quadrupole couplings", "method": {"name": "r²SCAN", "program": "dft", "known_error": "In our tests on 74 crystals, none a known magnet or with a U, 83 quadrupole couplings lay typically 10% from the measured ones, but small ones can be far off, and in four salts with nearly degenerate d orbitals Fe's Mössbauer splittings were mostly 1.6 to 3 times too large."}, "notes": ["The gradients are for atoms at rest. Vzz is the tensor's principal value of largest size. A coupling is the size of eQVzz/h, for the isotope's tabulated quadrupole moment Q (Stone, IAEA, INDC(NDS)-0833, 2021). A site's number counts its element's sites in the structure's order.", "The gradients are those of the magnetic state, whose order, uneven filling of the orbitals or slight distortion can give a site a gradient or an asymmetry that the structure's symmetry forbids. Where it makes a site's atoms differ, the largest is given. An NQR line leaves out the hyperfine field of that order, which would split it."], "caution": "The crystal's structure or ground state is in some doubt; see the notes after the results.", "values": {"sites": {"La1": {"Vzz_1e21_V_per_m2": -5.49, "asymmetry": 0.45, "isotope": "139La", "quadrupole_coupling_size_MHz": 27.3, "highest_NQR_line_MHz": 5.73}, "La2": {"Vzz_1e21_V_per_m2": 13.2, "asymmetry": 0.28, "isotope": "139La", "quadrupole_coupling_size_MHz": 65.8, "highest_NQR_line_MHz": 14.0}, "La3": {"Vzz_1e21_V_per_m2": -15.7, "asymmetry": 0.48, "isotope": "139La", "quadrupole_coupling_size_MHz": 78.0, "highest_NQR_line_MHz": 16.3}, "Ag1": {"Vzz_1e21_V_per_m2": -5.21, "asymmetry": 0.67}, "Ag2": {"Vzz_1e21_V_per_m2": 8.16, "asymmetry": 0.59}, "Ga1": {"Vzz_1e21_V_per_m2": 6.41, "asymmetry": 0.03, "Vzz_axis": "along a (towards a neighbouring Ga)", "isotope": "69Ga", "quadrupole_coupling_size_MHz": 26.5, "highest_NQR_line_MHz": 13.3}, "Ga2": {"Vzz_1e21_V_per_m2": -2.01, "asymmetry": 0.04, "Vzz_axis": "along b", "isotope": "69Ga", "quadrupole_coupling_size_MHz": 8.31, "highest_NQR_line_MHz": 4.16}}}, "structure": {"cell": {"a": 10.215, "b": 10.331, "c": 10.789}, "sites": [["La", "8l", 0, 0.2971, 0.3296], ["La", "8m", 0.1936, 0, 0.2562], ["La", "8n", 0.1685, 0.2668, 0], ["Ag", "2a", 0, 0, 0], ["Ag", "2c", 0.5, 0.5, 0], ["Ga", "4e", 0.354, 0, 0], ["Ga", "4j", 0.5, 0, 0.3812]], "relaxed_in": "r²SCAN", "starting_structure": "a calculated one from the Alexandria database"}, "ground_state": {"method": "r²SCAN", "program": "dft", "energy_above_hull_meV_per_atom": 49, "magnetic_order": "ferromagnetic", "kind_of_order_is_decided_in_this_method": false}, "notes_on_the_results": {"notes": ["By Löwdin's projections, Ga1's p orbital along the axis of Vzz holds 0.71 electrons, and the two across it 0.83 each on average; Ga2's p orbital along the axis of Vzz holds 0.82 electrons, and the two across it 0.80 each on average. These counts move charge from anions to cations, so they compare only between sites with like neighbours, and to about 0.03 electron. In our tests an imbalance of under 0.2 electron followed the gradient poorly.", "At La1, La2, La3, Ag1 and Ag2, a coarser mesh of k-points may change the gradient by up to a quarter, or by 0.04 × 10²¹ V/m² where it is small.", "The remaining notes are on the crystal's structure and ground state.", "The magnetic order is undecided, since the lowest states are too close to rank with confidence. DFT often gives a metal weak moments that the real one lacks, so this one's may not be real."]}, "run_times": {"this_property": ["r²SCAN single point with electric field gradients, 2 runs (18 atoms, spin-polarised): 2.0 min (192 k-points) and 4.2 min (7×7×7 k-mesh) on 16 vCPUs (Intel Xeon).", "r²SCAN single point (18 atoms, 192 k-points, spin-polarised): 76 s on 16 vCPUs (AMD EPYC).", "Together these used 2.0 vCPU-hours."]}}